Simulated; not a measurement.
{"material": "amorphous Si₁₅Te₅₀S₃₅", "nominal_atomic_percent": {"S": 35.0, "Si": 15.0, "Te": 50.0}, "how_its_cells_were_made": "A learned potential (a NEP) cooled 6 melts of about 100 atoms (starting temperature 1200 K) at 0.7 K/ps, under 0.3 GPa, and another, PET-MAD, annealed them. VASP, in r²SCAN+rVV10 without spin, then relaxed each glass's atoms and volume at 0 K. The melts were cooled under a load, which was chosen to bring six trial glasses near their measured densities. So fast a quench leaves more disorder than a real glass has, and the composition may really crystallise or unmix.", "caution": "Some of these results are doubtful; see the notes after them.", "cell": "Number 1 of 5. One cell's values scatter about the glass's.", "atoms_in_the_cell": {"S": 35, "Si": 15, "Te": 50}, "structure": {"method": "A learned potential's quench, last relaxed in r²SCAN+rVV10 by our DFT code.", "cubic_cell_side_angstrom": 14.812, "positions_angstrom": {"S": [[13.15, 0.09, 6.46], [14.63, 14.8, 13.8], [11.14, 9.56, 14.78], [7.95, 9.25, 14.13], [13.38, 6.69, 9.06], [14.65, 6.25, 12.55], [8.88, 9.78, 2.72], [12.23, 4.43, 11.47], [9.44, 7.36, 4.93], [0.33, 2.98, 6.49], [9.09, 12.4, 0.46], [14.02, 6.51, 1.15], [10.57, 11.22, 6.23], [11.71, 2.94, 7.04], [14.36, 10.04, 0.77], [10.02, 0.66, 4.82], [14.1, 1.65, 9.5], [1.75, 2.28, 0.77], [12.09, 12.1, 2.28], [0.91, 9.33, 10.97], [8.11, 1.47, 7.91], [11.45, 0.25, 0.69], [11.89, 8.12, 11.55], [13.4, 3.32, 14.58], [9.96, 11.96, 9.49], [12.14, 8.82, 3.31], [1.16, 7.91, 3.3], [12.11, 12.59, 13.47], [12.92, 10.23, 8.77], [2.13, 8.37, 14.75], [11.53, 1.08, 12.17], [10.23, 8.46, 8.46], [0.79, 2.97, 12.22], [0.74, 4.24, 3.26], [12.81, 2.34, 3.74]], "Si": [[12.5, 14.69, 13.66], [10.86, 10.5, 8.2], [13.95, 4.24, 12.72], [11.17, 12.95, 0.55], [0.27, 2.07, 14.1], [10.13, 8.01, 3.0], [0.5, 8.19, 1.28], [14.1, 3.75, 4.75], [11.85, 1.49, 5.45], [14.69, 6.2, 3.17], [12.13, 8.37, 9.44], [13.55, 1.93, 7.47], [9.24, 10.26, 0.68], [13.05, 6.39, 11.16], [12.41, 10.08, 1.62]], "Te": [[10.12, 6.2, 1.27], [5.61, 5.74, 5.38], [5.84, 4.59, 9.23], [8.98, 10.83, 11.42], [6.99, 4.09, 13.97], [2.91, 6.06, 14.38], [3.98, 12.13, 12.55], [3.67, 1.03, 14.54], [3.15, 14.76, 10.54], [6.86, 9.36, 5.62], [5.15, 11.72, 9.78], [0.14, 10.89, 6.01], [8.48, 6.6, 11.19], [3.25, 0.02, 6.29], [2.83, 5.61, 5.85], [13.1, 6.01, 5.09], [6.91, 9.49, 10.23], [4.93, 2.48, 7.51], [0.33, 11.41, 11.82], [8.15, 11.99, 6.3], [5.63, 9.37, 0.2], [2.99, 12.58, 0.53], [8.14, 4.57, 2.46], [2.1, 11.35, 7.91], [0.41, 14.24, 3.26], [9.57, 14.66, 7.11], [2.67, 2.31, 9.07], [4.5, 3.26, 13.05], [6.95, 0.34, 2.44], [9.3, 4.92, 4.93], [6.11, 14.05, 13.4], [5.91, 0.97, 11.06], [3.38, 8.72, 11.21], [5.6, 12.48, 1.28], [6.08, 6.48, 12.61], [12.35, 0.04, 10.17], [5.56, 7.79, 2.47], [1.38, 11.74, 3.7], [6.79, 13.94, 9.13], [2.7, 0.94, 3.77], [6.36, 7.2, 7.6], [5.42, 13.3, 5.31], [0.73, 13.11, 9.52], [4.51, 10.71, 4.91], [5.94, 2.43, 3.89], [8.55, 4.17, 9.82], [7.84, 1.3, 0.0], [2.23, 7.78, 7.29], [4.24, 5.39, 1.85], [2.68, 6.54, 9.76]]}}, "density": {"method": "The volume that VASP's r²SCAN+rVV10 gave after the learned potential's quench.", "known_error": "It was about 4% under the measured density in 32 chalcogenide glasses and films.", "g_per_cm3": 4.05}, "thermal_conductivity": {"method": "Calculated by the harmonic theory of Allen and Feldman, in r²SCAN+rVV10 without spin, by our plane-wave PAW DFT code. That relaxed the cell's atoms again at its volume, to 0.003 eV/Å, and found its force constants by perturbation theory, at 300 eV and Γ. They were interpolated to 4×4×4 wavevectors. The long-ranged forces of the Born charges are left out in this cell, and the levels there are smeared by 0.05 eV. A mode's diffusivity sums its couplings to the others by the heat flux, and we gave that sum's delta function a Gaussian's standard deviation of 0.44 meV, which is four spacings of the lower half of the modes. The modes have Bose–Einstein statistics, and the structure is frozen at every temperature. Anharmonicity, the long free paths of sound waves, any electrons' heat and a film's interfaces are left out.", "known_error": "It usually reads low, and it failed its check on changes. For about 35 chalcogenide glasses and films at room temperature, it gave a median of about 0.75 of the measured value, and 0.6 to 1.15 for eight in ten. Most bulk selenides read about 0.7, as did Ge₂Sb₂Te₅, the best-measured film, while one laboratory's films and two Te-rich glasses mostly read high. It followed the changes among bulk Ge–Ga–Se glasses, but among like tellurides it did worse than assuming none. Other temperatures are unchecked, and many such glasses soften or crystallise below 600 K.", "cautions": ["Some of these results are doubtful; see the notes after them."], "at_300_k_w_per_m_k": 0.127, "along_x_y_and_z_at_300_k_w_per_m_k": [0.104, 0.17, 0.106], "by_temperature_w_per_m_k": {"100 K": 0.113, "150 K": 0.12, "200 K": 0.123, "250 K": 0.125, "300 K": 0.127, "400 K": 0.128, "500 K": 0.129, "600 K": 0.129}, "notes_on_the_results": {"cautions": ["In this cell, halving or doubling the Gaussian changes the value at 300 K by 11%.", "It had an imaginary mode of 13.6 cm⁻¹ at Γ, and was pushed along that and relaxed again.", "Its response to a field was very uneven, or off by over 10% by the program's estimate, so it was run again without the field."]}}, "notes_on_the_results": {"caution": ["Some or all of this glass's cells have partly unmixed, into domains about as wide as a cell. So the values can depend on the cell's size, and needn't be a uniform glass's. "], "remarks": ["One melt gave no relaxation. The relaxation stalled."]}, "run_times": ["r²SCAN+rVV10 relaxation, perturbation theory with a field and Allen–Feldman sums in our DFT code (100 atoms): 2,018 s on 16 vCPUs (Intel Xeon).", "r²SCAN+rVV10 relaxation, perturbation theory and Allen–Feldman sums in our DFT code (100 atoms): 876 s on 16 vCPUs (AMD EPYC)."]}